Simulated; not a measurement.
{"formula": "La2NiSiI2", "space_group": "P3m1", "property": "relaxed structure and formation energy", "method": {"name": "r²SCAN+rVV10", "program": "dft", "known_error": "On layered crystals in our tests, it missed measured formation enthalpies by 0.08 eV per atom and volumes by 1.9% on average. Its competing phases and elements may have used any of our builds. Put on one zero, their energies agreed within 0.13 meV per atom in nine of ten, but about one magnetic run in fifty ended in another state."}, "notes": ["A learned potential took the relaxation's first steps, and DFT finished it. No distortion of lower symmetry was looked for, except any that an order of spins or orbitals brings, so the crystal may be unstable against one.", "The values with spin–orbit coupling rest on a further run, with no atom moved. All the others leave it out.", "The hull is built from a list of measured and predicted phases of these elements, in the same method. Most of those were relaxed by a learned potential and then loosely by DFT, which in a few left the potential's cell as it was.", "In our tests the cohesive energies of 22 transition metals missed by 0.4 eV per atom on average, and a compound carries its elements' errors in proportion.", "A label such as La1 counts that element's sites, in the structure's order.", "Our list of phases has no other structure of this formula, so none was compared."], "caution": "Some of these results are doubtful; see the notes after them.", "values": {"formation_energy_eV_per_atom": -1.281, "energy_above_hull_meV_per_atom": 0, "cohesive_energy_eV_per_atom": 4.8, "band_gap_eV": 0.29, "gap_is_direct": false, "least_direct_gap_eV": 0.55, "density_g_per_cm3": 5.67, "volume_Å3_per_atom": 30.17, "magnetic_order": "none", "formation_energy_with_spin_orbit_eV_per_atom": -1.275, "band_gap_with_spin_orbit_eV": 0.27, "least_direct_gap_with_spin_orbit_eV": 0.54, "dimensions_of_bonding": 2, "is_polar": true, "nearest_neighbours_Å": {"Ni–Si": 2.45, "La–Ni": 3.06, "La–Si": 3.07, "La–I": 3.29}, "neighbours": {"La1": "3 Ni at 3.06 Å, 3 Si at 3.12 Å, 3 I at 3.31 Å and 1 La at 3.77 Å", "La2": "3 Si at 3.07 Å, 3 Ni at 3.13 Å, 3 I at 3.29 Å and 1 La at 3.77 Å", "Ni": "3 Si at 2.45 Å and 6 La (3 at 3.06 and 3 at 3.13 Å)", "Si": "3 Ni at 2.45 Å and 6 La (3 at 3.07 and 3 at 3.12 Å)", "I1": "3 La at 3.29 Å [ILa₃ trigonal pyramid]", "I2": "3 La at 3.31 Å [ILa₃ trigonal pyramid]"}, "lowest_mixture_of_other_formulas": [{"formula": "La3SiI3", "space_group": "I4_132", "share_of_atoms": 0.635, "formation_energy_eV_per_atom": -1.457, "structure_is_from": "the Materials Project"}, {"formula": "LaNi5Si3", "space_group": "Cmcm", "share_of_atoms": 0.176, "formation_energy_eV_per_atom": -0.703, "structure_is_from": "Alexandria"}, {"formula": "LaNi4Si", "space_group": "Cmmm", "share_of_atoms": 0.103, "formation_energy_eV_per_atom": -0.507, "structure_is_from": "the Materials Project"}, {"formula": "La2I5", "space_group": "P2_1/m", "share_of_atoms": 0.086, "formation_energy_eV_per_atom": -1.727, "structure_is_from": "the Materials Project"}], "energy_above_that_mixture_meV_per_atom": -32}, "structure": {"cell": {"a": 4.246, "c": 11.594}, "sites": [["La", "1a", 0, 0, 0], ["La", "1a", 0, 0, 0.3251], ["Ni", "1b", "1/3", "2/3", 0.1577], ["Si", "1c", "2/3", "1/3", 0.1661], ["I", "1b", "1/3", "2/3", 0.5142], ["I", "1c", "2/3", "1/3", 0.8075]], "relaxed_in": "r²SCAN+rVV10", "before_relaxation": {"source": "a calculated one from the Open Quantum Materials Database", "space_group": "P3m1", "cell": {"a": 4.262, "c": 12.232}, "sites": [["La", "1a", 0, 0, 0], ["La", "1a", 0, 0, 0.3091], ["Ni", "1b", "1/3", "2/3", 0.15], ["Si", "1c", "2/3", "1/3", 0.1577], ["I", "1b", "1/3", "2/3", 0.488], ["I", "1c", "2/3", "1/3", 0.8184]]}}, "notes_on_the_results": {"notes": ["With a gap as narrow as this crystal's, r²SCAN+rVV10 can put the wrong valley lowest, as it does in Ge.", "Through its 3 I, each La shares corners with 6 La (La–I–La 80°). That count leaves out Ni and Si.", "The strongest bonds, judged by their lengths, form layers, and the shortest contact between those is I–I at 4.19 Å.", "The formation energy is relative to double hcp La, ferromagnetic fcc Ni, diamond Si and solid I₂.", "No lower state came from starting with parallel or opposed spins.", "The band gap is indirect, from A to a point near k = (0.44, 0, 0.07). The least direct gap lies at Γ. Here k is in the reciprocal axes of the conventional cell.", "In r²SCAN+rVV10, a gap as narrow as this crystal's is often half the real one, or less."]}, "run_times": {"relaxation_and_ground_state": ["The learned potential PET-OMat, first guess at the structure, which DFT may not use (6 atoms): 10 s on 4 vCPUs (AMD EPYC).", "r²SCAN+rVV10 single point, 10 runs: from 9 s (6 atoms, 72 k-points, light settings) to 28 s (12 atoms, 36 k-points, spin-polarised, light settings) on 4 vCPUs (Intel Xeon), summing to 2.9 min.", "r²SCAN+rVV10 single point (24 atoms, 48 k-points, spin-polarised, light settings): 40 s on 16 vCPUs (Intel Xeon).", "r²SCAN+rVV10 relaxation (6 atoms, 144 k-points, 7 steps): 37 s on 4 vCPUs (Intel Xeon).", "r²SCAN+rVV10 relaxation (6 atoms, 243 k-points, 2 steps): 6 s on 16 vCPUs (AMD EPYC).", "r²SCAN+rVV10 single point with band energies, 2 runs (6 atoms, 144 k-points): 20 s (bands at 32 k-points) and 29 s (bands at 124 k-points) on 4 vCPUs (Intel Xeon).", "r²SCAN+rVV10+SOC single point with band energies (6 atoms, 72 k-points, bands at 11 k-points): 10 s on 16 vCPUs (Intel Xeon).", "Together these used 33 vCPU-minutes."]}}